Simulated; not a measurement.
{"formula": "CaMn6Ge6", "space_group": "P6/mmm", "property": "Bader charges", "method": {"name": "r²SCAN, with Bader's analysis of the density", "program": "our DFT code", "known_error": "In our tests on over 100 crystals, our DFT code's and VASP's mean charges of an element differed by 0.01 e in the median, and by about 0.3 e at most, in perchlorates, where our DFT code's match a calculation with all the electrons."}, "notes": ["Sites are numbered by element in the order of the structure's list, and are given only where an element's atoms differ by 0.05 e or more.", "A Bader charge is not an oxidation state: in a salt it's usually smaller, and in an alloy it also counts how the atoms share the space.", "Our own script averages the atoms' charges, and gives any maximum of the density on a bond between two like atoms of a non-metal or metalloid to those atoms.", "Electrons between the atoms, as in an electride, count as an atom's unless the density has a maximum there.", "The remaining notes are on the crystal's structure and ground state.", "r²SCAN can give a metal moments that are too large, or that the real one lacks, and can choose the wrong order."], "caution": "The crystal's structure or ground state is in some doubt; see the notes after the results.", "structure": {"cell": {"a": 5.194, "c": 8.162}, "sites": [["Ca", "1a", 0, 0, 0], ["Mn", "6i", 0.5, 0, 0.2525], ["Ge", "2c", "1/3", "2/3", 0], ["Ge", "2d", "1/3", "2/3", 0.5], ["Ge", "2e", 0, 0, 0.3431]], "relaxed_in": "r²SCAN", "starting_structure": "a calculated one, made by putting other elements into a structure from the Materials Project or the Crystallography Open Database and relaxing it with the learned potential PET-OMat"}, "values": {"mean_charges_e": {"Ca": 1.3, "Mn": 0.28, "Ge": -0.5}, "charges_of_unlike_sites_e": {"Ge1": -0.75, "Ge2": -0.31, "Ge3": -0.43}, "mean_basin_volumes_Å3": {"Ca": 11.9, "Mn": 12.0, "Ge": 17.8}}, "ground_state": {"method": "r²SCAN", "program": "our DFT code", "energy_above_hull_meV_per_atom": 88, "magnetic_order": "ferromagnetic", "kind_of_order_is_decided_in_this_method": false}, "notes_on_the_results": {"notes": ["The remaining notes are on the crystal's structure and ground state.", "Another structure of this formula, one from Alexandria in space group Immm, lies 16 meV per atom below the crystal.", "The magnetic order is undecided, since the lowest states are too close to rank with confidence."]}, "run_times": {"this_property": ["Our DFT code, r²SCAN single point with Bader charges (13 atoms, 600 k-points, spin-polarised): 30 s on 16 vCPUs (AMD EPYC)."]}}